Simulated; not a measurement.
{"formula": "Bi3HfNbO9", "space_group": "P2_1", "property": "refractive index and optical absorption", "method": {"name": "r²SCAN by independent particles, moved to HSE06's gap, without excitons, local fields, phonons or spin–orbit coupling", "program": "dft", "known_error": "In our tests on 54 crystals with direct gaps over 1.2 eV, it missed the refractive index measured below the gap by 3% on average, while Abbe numbers were about a quarter too high, and absorption near the edge was often only half the measured."}, "notes": ["If p, d or f levels of Bi form a band edge, spin–orbit coupling mixes them, which can brighten a weak or forbidden transition, though not one that parity forbids, and can shrink the spread between polarisations.", "The onsets share the error of HSE06's gap. In our tests on 35 oxides of early transition metals to which it gave over 4 eV, HSE06's gap was always wider than the measured one, mostly an edge of absorption, by 1.0 eV on average.", "Coordinates of k are in the reciprocal axes of the conventional cell.", "The remaining notes are on the crystal's structure and ground state.", "With spin–orbit coupling a gap in r²SCAN is usually too narrow, so it needn't be nearer the real one than the gap without."], "caution": "Some of these results are doubtful; see the notes after them.", "structure": {"cell": {"a": 5.488, "b": 5.557, "c": 13.278, "beta": 101.61}, "sites": [["Bi", "2a", 0.0135, 0, 0.0951], ["Bi", "2a", 0.2584, 0.0148, 0.4967], ["Bi", "2a", 0.4268, 0.9664, 0.8997], ["Hf", "2a", 0.3324, 0.5739, 0.6716], ["Nb", "2a", 0.1615, 0.5738, 0.3249], ["O", "2a", 0.0204, 0.81, 0.6258], ["O", "2a", 0.026, 0.5704, 0.1879], ["O", "2a", 0.0901, 0.2983, 0.6263], ["O", "2a", 0.2282, 0.7738, 0.9984], ["O", "2a", 0.2607, 0.2703, 1.0006], ["O", "2a", 0.3367, 0.6005, 0.8203], ["O", "2a", 0.3361, 0.616, 0.503], ["O", "2a", 0.3509, 0.8874, 0.3324], ["O", "2a", 0.4673, 0.3996, 0.3312]], "relaxed_in": "r²SCAN", "starting_structure": "a guess, made by putting other elements into another crystal's structure, and relaxing or resizing it with learned potentials"}, "values": {"refractive_index_at_long_wavelengths": 2.29, "electronic_permittivity": 5.23, "refractive_index_at_589_nm": 2.36, "refractive_index_at_589_nm_by_polarisation": {"perpendicular to the ab plane": 2.34, "along b": 2.36, "along a": 2.38}, "birefringence_at_long_wavelengths": 0.043, "birefringence_at_589_nm": 0.05, "abbe_number": 24, "onset_of_direct_absorption_at_1_per_μm_eV": 4.33, "onset_above_band_gap_eV": 0.2, "onset_of_direct_absorption_at_10_per_μm_eV": 4.82, "direct_absorption_at_589_nm_per_μm": 0, "efficiency_of_an_ideal_solar_cell_0.5_μm_thick_by_direct_absorption_percent": 0.0}, "ground_state": {"method": "r²SCAN", "program": "dft", "energy_above_hull_meV_per_atom": 2, "magnetic_order": "none"}, "notes_on_the_results": {"notes": ["Every transition is moved up by 0.76 eV, which makes the least direct gap 4.31 eV, as in HSE06. The band gap in HSE06 is 4.13 eV, and without phonons nothing is absorbed between the two.", "The transition across r²SCAN's least direct gap, at the zone-boundary point k = (0, 0, 0.5), is weak: its Kane energy 2|p|²/m is 0.31 eV, as a mean over polarisations. The first transition at that point whose mean Kane energy is 1 eV or more lies 0.08 eV higher.", "Some polarisation reaches 1 per μm at 4.31 eV, and at 4.40 eV all of them do, a spread of 0.09 eV. The first polarisation lies at 23° from a and the last along b, 90° apart.", "Up to 11 eV, the mean ε₂, smoothed by 0.1 eV, has a peak of 8.7 at 7.1 eV.", "Spin–orbit coupling, which is left out, narrows the least direct gap by 0.37 eV, and may move the onsets by as much.", "The remaining notes are on the crystal's structure and ground state.", "The ground state's band edges weren't searched for again with spin–orbit coupling, so its gap with that may be too wide.", "Without spin–orbit coupling, a wide gap in r²SCAN of an oxide of Bi is typically within about 10% of the measured edge of absorption."]}, "run_times": {"this_property": ["HSE06 single point with band energies (28 atoms, 18 k-points, bands at 8 k-points): 48 s on 16 vCPUs (AMD EPYC).", "r²SCAN single point with independent-particle optics (28 atoms, 40 k-points, 20-point k-mesh for the optics, 243 bands, k·p interpolation between the k-points): 2.7 min on 4 vCPUs (AMD EPYC).", "r²SCAN single point with independent-particle optics (28 atoms, 40 k-points, 1 k-point for the optics, 69 empty bands): 76 s on 4 vCPUs (AMD EPYC).", "Together these used 29 vCPU-minutes."]}}